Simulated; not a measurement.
{"formula": "BaV2O5(SeO3)", "space_group": "Pnma", "property": "the band gap as a Kohn–Sham gap plus an explicit derivative discontinuity", "method": {"name": "the GLLB-SC potential, starting from the crystal as relaxed in r²SCAN", "program": "GPAW 26.7.0", "run_in": "GLLB-SC", "in_general": "Kuisma and colleagues' potential (2010) models exact exchange, and jumps when an electron is added. It runs self-consistently on the ground state's structure, in any antiferromagnetic order, without spin–orbit coupling. Against measured gaps (Tran and Blaha's list, 2017), at measured cells, ours err by 0.35 eV without bias for 29 common s–p semiconductors. They average 0.8 eV too high for 19 wide-gap insulators, and 0.9 too low for four copper(I) compounds. GPAW gives the levels and the discontinuity, and our own scripts find the band edges. Any check in JDFTx uses pseudopotentials from an atomic solver of our own, since it can't read GPAW's files."}, "values": {"band_gap_in_GLLB-SC_in_eV": 3.15, "excess_of_the_least_direct_gap_over_the_band_gap_in_GLLB-SC_in_eV": 0.07}, "structure": {"cell": {"a": 14.051, "b": 5.366, "c": 9.02}, "sites": [["Ba", "4c", 0.0784, 0.25, 0.199], ["V", "4c", 0.2868, 0.25, 0.4404], ["V", "4c", 0.3391, 0.25, 0.0313], ["Se", "4c", 0.1021, 0.25, 0.7798], ["O", "4c", 0.2754, 0.25, 0.1878], ["O", "4c", 0.3043, 0.25, 0.614], ["O", "4c", 0.451, 0.25, 0.079], ["O", "4c", 0.4851, 0.25, 0.7373], ["O", "8d", 0.112, 0.0041, 0.9061], ["O", "8d", 0.1932, 0.0133, 0.4226]], "relaxed_in": "r²SCAN", "starting_structure": "a measured one from the Crystallography Open Database"}, "notes_on_the_results": {"notes": ["Band gap in GLLB-SC, by GPAW, on the structure that r²SCAN gave: 3.15 eV, indirect, from a point near k = (0, 0.39, 0.03) to Γ. The least direct gap is 3.22 eV, at a point near k = (0, 0, 0.08). Here k is in the reciprocal axes of the conventional cell.", "The Kohn–Sham levels lie 2.48 eV apart, and the derivative discontinuity raises the empty ones by 0.67 eV.", "Band gap in r²SCAN itself, by our DFT code in the ground state: 2.13 eV, indirect, from the zone-boundary point k = (0, 0.5, 0.5) to Γ."]}, "run_times": {"this_calculation": ["GPAW, GLLB-SC ground state and band-edge search (48 atoms, 16 k-points): 65 min on 16 vCPUs (AMD EPYC)."]}}